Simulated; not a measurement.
{"formula": "RbTcO3", "space_group": "P-1", "property": "effective masses", "method": {"name": "r²SCAN without spin–orbit coupling or phonons, as the bare bands' conductivity masses, averaged over each edge's carriers at 300 K", "program": "The DFT code and BoltzTraP2 26.3.1"}, "notes": ["A carrier's mass is the harmonic mean over directions.", "The distance to the next band is the least at one k-point, among the states within 0.1 eV of the edge.", "The moments are held in their order, which a real crystal may have lost at 300 K. Another order, even of nearly the same energy, can halve or double a heavy mass.", "Values are capped at 50 mₑ. A heavier mass is only rough, and the interpolation's noise can make it far too light.", "Coordinates of k are in the reciprocal axes of the conventional cell.", "The remaining notes are on the crystal's structure and ground state.", "r²SCAN can choose the wrong magnetic order, or give one to a crystal that really has none."], "caution": "Some of these results are doubtful; see the notes after them.", "structure": {"cell": {"a": 5.121, "b": 6.24, "c": 6.718, "alpha": 114.88, "beta": 98.5, "gamma": 91.96}, "sites": [["Rb", "2i", 0.2455, 0.321, 0.1751], ["Tc", "2i", 0.2284, 0.9717, 0.5547], ["O", "2i", 0.01, 0.778, 0.2889], ["O", "2i", 0.2555, 0.8816, 0.7706], ["O", "2i", 0.4636, 0.2142, 0.5689]], "relaxed_in": "r²SCAN", "starting_structure": "a calculated one from the Alexandria database"}, "values": {"electron_mass_mₑ": 11, "electron_masses_by_direction_mₑ": {"at 8° from a": 7.1, "at 6° from b": 9.4, "normal to the ab plane": 49}, "electron_density_of_states_mass_mₑ": 9.0, "effective_density_of_conduction_states_at_300_K_per_cm3": 6.8e+20, "conduction_bottom_at": "zone-boundary point k = (0, 0, 0.5)", "distance_to_the_next_conduction_band_of_its_spin_eV": 0.41, "hole_mass_mₑ": 3.0, "hole_masses_by_direction_mₑ": {"at 2° from a": 1.2, "at 6° from b": 6.9, "at 5° from the normal to the ab plane": "over 50"}, "hole_density_of_states_mass_mₑ": 5.8, "effective_density_of_valence_states_at_300_K_per_cm3": 3.5e+20, "valence_top_at": "zone-boundary point k = (0.5, −0.5, 0)", "distance_to_the_next_valence_band_of_its_spin_eV": 1.51}, "ground_state": {"method": "r²SCAN", "program": "dft", "energy_above_hull_meV_per_atom": 8, "magnetic_order": "antiferromagnetic"}, "notes_on_the_results": {"notes": ["Holes, whose edge lies at the zone-boundary point k = (0.5, −0.5, 0): 1.18 mₑ at 2° from a, 6.89 at 6° from b and 52 at 5° from the normal to the ab plane, with a harmonic mean of 2.96. Their density-of-states mass, with all bands and valleys, is 5.83 mₑ. At the edge's own wavevector, the next band of its spin lies 1.68 eV lower. Among the states within 0.1 eV of the edge, that vertical distance falls to about 1.51 eV.", "The gap of these bands, 1.21 eV, is well under HSE06's, 2.56, so their edges may be other states than the real ones, or have other shapes.", "The remaining notes are on the crystal's structure and ground state.", "Learned potentials relaxed some other structures of this formula and put them higher, and DFT didn't calculate them, so one may still be lower.", "Without a U, the gap in r²SCAN of a compound with moments on an open d shell can be several times too narrow."], "on_the_method": {"known_error": "We have no test on magnets or on bands as narrow as its electrons', whose masses depend strongly on the functional, and whose real carriers often hop as small polarons."}}, "run_times": {"this_property": ["r²SCAN single point with band energies, 5 runs (10 atoms, 210 k-points, spin-polarised): from 24 s (bands at 305 k-points) to 55 s (bands at 148 k-points) on 16 vCPUs, summing to 3.8 min.", "BoltzTraP2, band interpolation and Boltzmann transport (10 atoms, 4 bands, 678 irreducible k-points): 16 s on 4 vCPUs (AMD EPYC).", "Together these used 61 vCPU-minutes."]}}